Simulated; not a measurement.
{"formula": "LaZn2Al2", "space_group": "I4/mmm", "property": "plasma frequency and Fermi velocity", "method": {"name": "r²SCAN", "program": "The DFT code and BoltzTraP2 26.3.1", "known_error": "In our tests on 28 metals, its plasma frequencies missed the measured ones by 13% in the median and were mostly too high, most of all in the magnets Fe and FeSn, at 1.7 and 2.6 times the measured."}, "notes": ["BoltzTraP2 interpolated the bands from 444 irreducible k-points. The sums over the Fermi surface are at 300 K, without spin–orbit coupling. The plasma frequency is Drude's, unscreened. All electrons are taken to have one mean free path λ, which isn't calculated. Correlations that make electrons heavier are left out.", "The remaining notes are on the crystal's structure and ground state.", "A crystal with this formula and space group has been made, but this one began from another, predicted structure, and needn't have the same arrangement of atoms."], "structure": {"cell": {"a": 4.341, "c": 10.674}, "sites": [["La", "2a", 0, 0, 0], ["Zn", "4d", 0, 0.5, 0.25], ["Al", "4e", 0, 0, 0.3787]], "relaxed_in": "r²SCAN", "starting_structure": "a calculated one from the Alexandria database"}, "values": {"plasma_frequency_eV": 5.08, "rms_fermi_velocity_1e5_m_per_s": 8.36, "resistivity_times_mean_free_path_1e-16_ohm_m2": 16.5, "lowest_plasma_frequency_eV": 4.87, "highest_plasma_frequency_eV": 5.18, "resistivity_times_mean_free_path_along_best_axis_1e-16_ohm_m2": 16.2, "resistivity_times_mean_free_path_along_worst_axis_1e-16_ohm_m2": 16.6}, "ground_state": {"method": "r²SCAN", "program": "dft", "energy_above_hull_meV_per_atom": 53, "magnetic_order": "none"}, "notes_on_the_results": {"notes": ["The plasma frequency is 5.18 eV in the ab plane and 4.87 along c, with a root mean square of 5.08. On their own k-mesh, these sums have 0.28 states per eV and atom at the Fermi level.", "The resistivity times λ is 16.6 × 10⁻¹⁶ Ω m² in the ab plane and 16.2 along c, with a harmonic mean of 16.5.", "The remaining notes are on the crystal's structure and ground state.", "The crystal lies 53 meV per atom above another structure of this formula, a measured one (COD 1523892) in space group I4/mmm too but with its atoms arranged differently."]}, "run_times": {"this_property": ["r²SCAN single point with band energies, 4 runs (5 atoms, 512 k-points): from 7 s (bands at 89 k-points) to 11 s (bands at 320 k-points) on 4 vCPUs (AMD EPYC), summing to 35 s.", "r²SCAN single point with band energies (5 atoms, 512 k-points, bands at 444 k-points): 8 s on 16 vCPUs (AMD EPYC).", "BoltzTraP2, band interpolation and Boltzmann transport, 3 runs (5 atoms, 3 bands): from 7 s (89 irreducible k-points) to 9 s (444 irreducible k-points) on 4 vCPUs (Intel Xeon), summing to 24 s.", "Together these used 6.1 vCPU-minutes."]}}